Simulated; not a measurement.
{"formula": "Al3BC3", "space_group": "P6_3cm", "property": "point defect", "of": {"defect": "C vacancy", "site": ["C", "6c", 0.3331, 0, 0.0169]}, "method": {"name": "DD-RSH-CAM supercell at one k-point, with the atoms held where r²SCAN left them after a search in PBEsol, and corrected for its size", "program": "VASP 6.6.1, with our DFT code for the band gap and the permittivities, and pydefect 0.10.1 for the correction", "known_error": "Seven anion vacancies' levels were 0.2 eV from measured ones on average."}, "notes": ["The remaining notes are on the crystal's structure and ground state.", "The gap in r²SCAN is typically 20 to 30% too narrow, by our tests."], "caution": "Some of these results are doubtful; see the notes after them.", "values": {"host_band_gap_eV": 2.91, "stable_charges": [2, 1, 0, -1], "further_charges_may_be_stable": true, "transition_levels": [{"charges": "+2/+1", "above_valence_band_eV": 1.51, "below_conduction_band_eV": 1.41}, {"charges": "+1/0", "above_valence_band_eV": 1.94, "below_conduction_band_eV": 0.98}, {"charges": "0/-1", "above_valence_band_eV": 2.69, "below_conduction_band_eV": 0.22}]}, "structure": {"cell": {"a": 5.901, "c": 15.854}, "sites": [["Al", "2a", 0, 0, 0], ["Al", "4b", "1/3", "2/3", 0.0288], ["Al", "6c", 0.3201, 0, 0.1442], ["Al", "6c", 0.3474, 0, 0.8894], ["B", "2a", 0, 0, 0.2767], ["B", "4b", "1/3", "2/3", 0.2608], ["C", "2a", 0, 0, 0.186], ["C", "2a", 0, 0, 0.3665], ["C", "4b", "1/3", "2/3", 0.1702], ["C", "4b", "1/3", "2/3", 0.3512], ["C", "6c", 0.3331, 0, 0.0169]], "relaxed_in": "r²SCAN", "starting_structure": "a calculated one from the Alexandria database"}, "ground_state": {"method": "r²SCAN", "program": "our DFT code", "energy_above_hull_meV_per_atom": 0, "magnetic_order": "none"}, "notes_on_the_results": {"notes": ["Charges from +4 to −2 were calculated, in a supercell of 126 atoms whose images lie 10.2 Å apart. There, at one mean-value k-point, away from Γ, VASP relaxed 16 defect structures with PBEsol, and then, with r²SCAN, the best at each charge that the defect held. A relaxation stops, often at its first step in the second functional, once it is predicted to gain under 4 meV more in the first or 8 meV in the second, and that gain is counted. One that runs out of steps may have up to 50 meV left. The size correction (after Kumagai and Oba) uses a static permittivity of 8.8 to 16.7 by axis. Of three sites it is on the one that is lowest at a charge of +4, by 0.24 and 0.65 eV in PBEsol. Its other charges were started only there, and on another site its levels may differ. Of the five sites that C has, only three were calculated.", "VASP then ran DD-RSH-CAM on five of the defect's structures and on the perfect cell, with the atoms held. Those are the states that were stable in r²SCAN or might become so, and the hybrid hasn't tested any other charge. The valence-band top is the perfect cell's highest level, moved by r²SCAN's step from its k-point to the true top, and the gap of 2.9 eV is DD-RSH-CAM's by our DFT code. DD-RSH-CAM's share of exact exchange falls from 100% at short range to 16% at long range, which is the inverse of the crystal's electronic permittivity, and is half way between at 0.4 Å.", "As the Fermi level rises through the gap, the defect's charge seems to go from +2 to +1, then 0, then −1. (+2/+1) lies 1.51 eV above the valence-band top and 1.41 eV below the conduction-band bottom. (+1/0) lies 1.94 eV above the valence-band top and 0.98 eV below the conduction-band bottom. (0/−1) lies 2.69 eV above the valence-band top and 0.22 eV below the conduction-band bottom.", "Counting from the valence-band top, the study from r²SCAN's energies, in HSE06's gap of 2.6 eV, has (+2/+1) at 1.30 eV; (+1/0) at 1.80 eV; (0/−1) at 2.47 eV. That puts (+2/+1) 1.27 eV, (+1/0) 0.77 eV and (0/−1) 0.11 eV below HSE06's conduction-band bottom.", "At a charge of +2, its 5 nearest Al (at first 1.98 to 2.02 Å away) move about 0.15 Å outwards. At a charge of +1, with one unpaired electron and 39% of the atoms' spin on two Al, its 5 nearest Al (at first 1.98 to 2.02 Å away) move about 0.1 Å outwards. At a charge of 0, its 5 nearest Al (at first 1.98 to 2.02 Å away) move by up to 0.3 Å outwards and 0.1 Å inwards. At a charge of −1, with one unpaired electron and 43% of the atoms' spin on two Al, its 5 nearest Al (at first 1.98 to 2.02 Å away) move by up to 0.1 Å outwards and 0.2 Å inwards.", "The study in r²SCAN has these doubts, which the hybrid hasn't tested. A separate search, for the crystal's doping limits, found this defect lower, with a formation energy at the valence-band top of 5.04 eV at a charge of −1 and 7.19 eV at −2, though perhaps on another site. So a stable charge or a level may be missing or wrong here."]}, "run_times": {"this_property": ["Our DFT code, r²SCAN DFPT permittivity and Born charges with their ground state (42 atoms, 50 k-points, further k-points of its own for the field's response): 35 s on 16 vCPUs (AMD EPYC).", "Our DFT code, RPA@r²SCAN dielectric matrix at one q-point with its ground state (42 atoms, 4 k-points, 1,994 empty bands, 150 eV screening cutoff): 96 s on 16 vCPUs (Intel Xeon).", "Our DFT code, DD-RSH-CAM single point (42 atoms, 32 k-points): 88 s on 16 vCPUs (Intel Xeon).", "Our DFT code, DD-RSH-CAM's screened stand-in single point with band energies (42 atoms, 32 k-points, bands at 1 k-point): 2.9 min on 16 vCPUs (Intel Xeon).", "Our DFT code, r²SCAN single point (42 atoms, 32 k-points): 20 s on 4 vCPUs (Intel Xeon).", "Our DFT code, HSE06 single point with band energies (42 atoms, 32 k-points, bands at 1 k-point): 2.8 min on 16 vCPUs (Intel Xeon).", "Our DFT code, r²SCAN single point with band energies (42 atoms, 50 k-points, bands at 4 k-points): 18 s on 16 vCPUs (Intel Xeon).", "Our DFT code, r²SCAN DFPT Γ-point phonons, permittivity and Born charges with their ground state (42 atoms, 50 k-points, further k-points of its own for the field's response): 4.0 min on 16 vCPUs (Intel Xeon).", "pydefect, finite-size charge corrections, 22 runs: 2 to 6 s each on 4 vCPUs, summing to 71 s.", "Its runs, timed or not, include those on the perfect crystal, and the semilocal search for the defect's structures."]}}